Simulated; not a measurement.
{"formula": "Mg11Ir4In9", "space_group": "Cmmm", "property": "electric field gradients and quadrupole couplings", "method": {"name": "r²SCAN", "program": "dft", "known_error": "These runs use's own PAW data, which differ from the ground state's."}, "notes": ["The gradients are for atoms at rest. Vzz is the tensor's principal value of largest size. A coupling is the size of eQVzz/h, for the isotope's tabulated quadrupole moment Q (Stone, IAEA, INDC(NDS)-0833, 2021). A site's number counts its element's sites in the structure's order.", "Spin–orbit coupling is left out, which can move the gradients at and beside Ir and In. In our tests it moved some heavy elements' by next to nothing, and Bi's in Bi₂Se₃ by over half."], "caution": "Some of these results are doubtful; see the notes after them.", "structure": {"cell": {"a": 13.947, "b": 20.814, "c": 3.284}, "sites": [["Mg", "2a", 0, 0, 0], ["Mg", "4g", 0.3126, 0, 0], ["Mg", "4i", 0, 0.1563, 0], ["Mg", "4i", 0, 0.3746, 0], ["Mg", "8p", 0.2432, 0.1725, 0], ["Ir", "8q", 0.1503, 0.4, 0.5], ["In", "2c", 0.5, 0, 0.5], ["In", "8q", 0.1076, 0.2643, 0.5], ["In", "8q", 0.1496, 0.0734, 0.5]], "relaxed_in": "r²SCAN", "starting_structure": "a calculated one from the Alexandria database"}, "values": {"sites": {"Mg1": {"Vzz_1e21_V_per_m2": -0.4, "asymmetry": 0.72, "isotope": "25Mg", "quadrupole_coupling_size_MHz": 1.91, "highest_NQR_line_MHz": 0.53}, "Mg2": {"Vzz_1e21_V_per_m2": 2.98, "asymmetry": 0.47, "isotope": "25Mg", "quadrupole_coupling_size_MHz": 14.4, "highest_NQR_line_MHz": 4.14}, "Mg3": {"Vzz_1e21_V_per_m2": -0.2, "asymmetry": 0.6, "isotope": "25Mg", "quadrupole_coupling_size_MHz": 0.983, "highest_NQR_line_MHz": 0.278}, "Mg4": {"Vzz_1e21_V_per_m2": 2.91, "asymmetry": 0.53, "isotope": "25Mg", "quadrupole_coupling_size_MHz": 14.0, "highest_NQR_line_MHz": 4.01}, "Mg5": {"Vzz_1e21_V_per_m2": 1.65, "asymmetry": 0.53, "isotope": "25Mg", "quadrupole_coupling_size_MHz": 7.94, "highest_NQR_line_MHz": 2.27}, "Ir": {"Vzz_1e21_V_per_m2": -3.44, "asymmetry": 0.15, "Vzz_axis": "at 82° to its shortest bond (to Mg)", "isotope": "191Ir", "quadrupole_coupling_size_MHz": 67.9, "highest_NQR_line_MHz": 34.1}, "In1": {"Vzz_1e21_V_per_m2": 24.6, "asymmetry": 0.0, "isotope": "115In", "quadrupole_coupling_size_MHz": 460, "highest_NQR_line_MHz": 76.6}, "In2": {"Vzz_1e21_V_per_m2": 7.94, "asymmetry": 0.96, "isotope": "115In", "quadrupole_coupling_size_MHz": 148, "highest_NQR_line_MHz": 22.7}, "In3": {"Vzz_1e21_V_per_m2": -10.5, "asymmetry": 0.49, "isotope": "115In", "quadrupole_coupling_size_MHz": 196, "highest_NQR_line_MHz": 32.1}}}, "ground_state": {"method": "r²SCAN", "program": "dft", "energy_above_hull_meV_per_atom": 50, "magnetic_order": "none"}, "notes_on_the_results": {"notes": ["At Ir, a coarser mesh of k-points changes the gradient by 12%.", "Among the atoms of Ir, Vzz lies along 2 different directions.", "By Löwdin's projections in the DFT code, Ir's d orbitals hold 8.57 electrons, and dxy + dx²−y² − (dxz + dyz)/2 − dz² is −0.07, with z along the axis of Vzz. These counts move charge from anions to cations, so they compare only between sites with like neighbours, and to about 0.03 electron. A positive imbalance makes Vzz more positive, but uneven p orbitals, which aren't counted, often outweigh it.", "The gradient at Ir is less sure than the known error says.", "At Mg1, Mg2, Mg3, Mg4, Mg5, In1, In2 and In3, a coarser mesh of k-points may change the gradient by up to a quarter, or by 0.04 × 10²¹ V/m² where it is small.", "Where the asymmetry is near 1, Vzz's sign and axis say little."]}, "run_times": {"this_property": ["r²SCAN single point with electric field gradients (24 atoms, 390 k-points): 4.2 min on 4 vCPUs (Intel Xeon).", "r²SCAN single point with electric field gradients on a coarser k-mesh as a check (24 atoms, 192 k-points): 72 s on 4 vCPUs (Intel Xeon).", "r²SCAN single point (24 atoms, 192 k-points): 51 s on 16 vCPUs (Intel Xeon).", "Together these used 35 vCPU-minutes."]}}